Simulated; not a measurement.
{"formula": "MgRh3Si7", "space_group": "R-3c", "property": "orbital make-up of the electronic states", "method": {"name": "r²SCAN, with Löwdin's projections of the states", "program": "our DFT code", "known_error": "In our tests on 61 crystals, our DFT code and VASP agreed within 0.05 eV on a centre and 1 point on a share nine times in ten, but another choice of orbitals often changes a share by 10 to 60% of itself, and typically moves a centre by 0.1 eV, or by 0.3 for an early metal's d and 0.7 for a metal's p."}, "notes": ["Our DFT code projects the states on free atoms' orbitals, made orthogonal by Löwdin's method, and our own script averages over energy, so counts and shares are approximate.", "A shell's centre is the mean energy of the middle 80% of its filled states, over all its element's atoms, and its marks are the means around their 10% and 90% points. Its count includes its share of the bonds, so a formally empty shell has one too.", "Energies are from the Fermi level, and states are counted down to −12 eV, or −17 for Si 3p. A shell may have gaps between its marks, so its centre is a mean and needn't be a level. Weight in a distant band can pull a mark far out, and the centre too.", "Densities of states are of both spins, and are converged to about 5%, except beside narrow peaks and in dips. Those at the Fermi level are averaged over about 0.1 eV, so beside a steep edge they take in its tail.", "The rest of the states lies in shells that aren't named, such as most elements' outer s, or in no orbital, as between the atoms. Most metals' empty p shells aren't projected on, so their neighbours' counts and shares take in part of that weight."], "structure": {"cell": {"a": 7.518, "c": 19.754}, "sites": [["Mg", "6b", 0, 0, 0], ["Rh", "18e", 0.3243, 0, 0.25], ["Si", "6a", 0, 0, 0.25], ["Si", "36f", 0.0114, 0.2007, 0.1371]], "relaxed_in": "r²SCAN", "starting_structure": "a calculated one from the Alexandria database"}, "values": {"filled_shells": {"Rh 4d": {"electrons_per_atom": 8.4, "centre_eV": -3.67, "lower_mark_eV": -6.3, "upper_mark_eV": -1.8}, "Si 3p": {"electrons_per_atom": 2.7, "centre_eV": -4.5, "lower_mark_eV": -9.6, "upper_mark_eV": -1.0}}, "states_at_the_fermi_level_per_eV_per_atom": 0.24, "mean_states_per_eV_per_atom_in_ranges_from_the_fermi_level": {"−1.5 to 0 eV": 0.38, "−0.3 to 0 eV": 0.31, "0 to 0.3 eV": 0.18, "0 to 1.5 eV": 0.18}, "shares_at_the_fermi_level_percent": {"Si 3p": 54, "Rh 4d": 17, "the rest": 29}, "states_at_the_fermi_level_per_eV_per_atom_of_its_element": {"Rh 4d": 0.15, "Si 3p": 0.2}}, "ground_state": {"method": "r²SCAN", "program": "our DFT code", "energy_above_hull_meV_per_atom": 41, "magnetic_order": "none"}, "notes_on_the_results": {"notes": ["Within 1.5 eV of the Fermi level the density of states, per eV and atom and averaged over about 0.1 eV, is highest (0.53) at −1.30 eV. Within 1.5 eV of the Fermi level it is lowest (0.034) at +0.70 eV."]}, "run_times": {"this_property": ["Our DFT code, r²SCAN single point with density of states (22 atoms, 6×6×6 k-mesh, 11×11×11 k-mesh for the density of states): 32 s on 16 vCPUs (AMD EPYC)."]}}